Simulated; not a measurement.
{"formula": "La6Cu5Al", "space_group": "Cmmm", "property": "orbital make-up of the electronic states", "method": {"name": "r²SCAN, with Löwdin's projections of the states", "program": "our DFT code", "known_error": "In our tests on 61 crystals, our DFT code and VASP agreed within 0.05 eV on a centre and 1 point on a share nine times in ten, but another choice of orbitals often changes a share by 10 to 60% of itself, and typically moves a centre by 0.1 eV, or by 0.3 for an early metal's d and 0.7 for a metal's p."}, "notes": ["Our DFT code projects the states on free atoms' orbitals, made orthogonal by Löwdin's method, and our own script averages over energy, so counts and shares are approximate.", "A shell's centre is the mean energy of the middle 80% of its filled states, over all its element's atoms, and its marks are the means around their 10% and 90% points. Its count includes its share of the bonds, so a formally empty shell has one too.", "Energies are from the Fermi level, and states are counted down to −12 eV, or −17 for La 5d and Al 3p. A shell may have gaps between its marks, so its centre is a mean and needn't be a level. Weight in a distant band can pull a mark far out, and the centre too.", "Densities of states are of both spins, and are converged to about 5%, except beside narrow peaks and in dips. Those at the Fermi level are averaged over about 0.1 eV, so beside a steep edge they take in its tail.", "The rest of the states lies in shells that aren't named, such as most elements' outer s, or in no orbital, as between the atoms. Most metals' empty p shells aren't projected on, so their neighbours' counts and shares take in part of that weight.", "The d shell of La is wide enough to take in part of the neighbours' states, so its weight in the filled states and at the Fermi level can be too high.", "The f shell of La is empty in the free atom, so its count is mixed in from other states, and its weight in the filled states and at the Fermi level depends much on the projection."], "values": {"filled_shells": {"La 5d": {"electrons_per_atom": 2.4, "centre_eV": -1.88, "lower_mark_eV": -3.9, "upper_mark_eV": -0.3}, "La 4f": {"electrons_per_atom": 0.2, "centre_eV": -1.38, "lower_mark_eV": -3.3, "upper_mark_eV": -0.1}, "Cu 3d": {"electrons_per_atom": 9.7, "centre_eV": -3.03, "lower_mark_eV": -3.3, "upper_mark_eV": -2.7}, "Al 3p": {"electrons_per_atom": 2.1, "centre_eV": -1.52, "lower_mark_eV": -3.6, "upper_mark_eV": -0.4}}, "states_at_the_fermi_level_per_eV_per_atom": 0.74, "mean_states_per_eV_per_atom_in_ranges_from_the_fermi_level": {"−1.5 to 0 eV": 0.69, "−0.3 to 0 eV": 0.73, "0 to 0.3 eV": 0.89, "0 to 1.5 eV": 1.05}, "shares_at_the_fermi_level_percent": {"La 5d": 66, "La 4f": 7, "Cu 3d": 7, "Al 3p": 4, "the rest": 16}, "states_at_the_fermi_level_per_eV_per_atom_of_its_element": {"La 5d": 0.98, "La 4f": 0.11, "Cu 3d": 0.12, "Al 3p": 0.37}}, "structure": {"cell": {"a": 5.089, "b": 15.623, "c": 7.455}, "sites": [["La", "4k", 0, 0, 0.2309], ["La", "8n", 0, 0.3275, 0.2531], ["Cu", "2b", 0.5, 0, 0], ["Cu", "4i", 0, 0.1678, 0], ["Cu", "4j", 0, 0.1444, 0.5], ["Al", "2c", 0.5, 0, 0.5]], "relaxed_in": "r²SCAN", "starting_structure": "a calculated one from the Alexandria database"}, "ground_state": {"method": "r²SCAN", "program": "our DFT code", "energy_above_hull_meV_per_atom": 61, "magnetic_order": "none"}, "notes_on_the_results": {"notes": ["Within 1.5 eV of the Fermi level the density of states, per eV and atom and averaged over about 0.1 eV, is highest (1.74) at +1.40 eV. Within 1.5 eV of the Fermi level it is lowest (0.38) at the lower end of that range."]}, "run_times": {"this_property": ["Our DFT code, r²SCAN single point with density of states (12 atoms, 320 k-points, 1,764-point k-mesh for the density of states): 71 s on 16 vCPUs (AMD EPYC)."]}}